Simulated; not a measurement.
{"formula": "PbO", "space_group": "P4/nmm", "property": "point defect", "of": {"defect": "C on O's site"}, "method": {"name": "r²SCAN+rVV10 supercell at one k-point, searched from several starting structures in PBEsol, relaxed in VASP, given its energies by single points in our DFT code, corrected for its size, and set against HSE06's band edges, with VASP's changes of energy in a larger supercell of 100 atoms", "program": "VASP 6.6.1 for the supercells' structures, with our DFT code for their energies, our DFT code for the band edges and the permittivity, and pydefect 0.10.1 for the correction", "known_error": "Twenty-four acceptors' levels were 0.26 eV from measured ones on average, and mostly too deep; formation energies were 0.5 eV off for Schottky and Frenkel pairs, nearly all in halides, and a like calculation of neutral oxygen vacancies was 0.8 eV off; those tests had no larger supercell, with which 21 acceptors' error fell from 0.22 to 0.16 eV. All those tests but the oxygen vacancies' had VASP's energies for the supercells, and not our DFT code's. The cells weren't relaxed again in our DFT code, which would usually change the energies only slightly. A capture's relaxation and emission peak are more sensitive to that."}, "notes": ["Charges from +4 to −2 were calculated, in a supercell of 48 atoms whose images lie 10.2 Å apart. There, at one mean-value k-point, away from Γ, VASP relaxed 28 defect structures with PBEsol, and then, with r²SCAN+rVV10, the best at each charge that the defect held. A relaxation stops, often at its first step in the second functional, once it is predicted to gain under 4 meV more in the first or 8 meV in the second, and that gain is counted. One that runs out of steps may have up to 50 meV left. The size correction (after Kumagai and Oba) uses a static permittivity of 8.5 to 19.5 by axis.", "O₂ is taken as no richer than at 1000 K and 1 bar, and all else is at 0 K.", "The remaining notes are on the crystal's structure and ground state.", "The gap in r²SCAN+rVV10 is typically 20 to 30% too narrow, by our tests."], "caution": "Some of these results are doubtful; see the notes after them.", "structure": {"origin_choice": 2, "cell": {"a": 3.979, "c": 5.012}, "sites": [["Pb", "2c", 0.25, 0.25, 0.2363], ["O", "2a", 0.75, 0.25, 0]], "relaxed_in": "r²SCAN+rVV10", "starting_structure": "a measured one from the Crystallography Open Database"}, "values": {"host_band_gap_eV": 1.89, "stable_charges": [4, 3, 2, -1, -2], "further_charges_may_be_stable": true, "transition_levels": [{"charges": "+4/+3", "above_valence_band_eV": 0.05, "below_conduction_band_eV": 1.84}, {"charges": "+3/+2", "above_valence_band_eV": 0.78, "below_conduction_band_eV": 1.11}, {"charges": "+2/-1", "above_valence_band_eV": 1.21, "below_conduction_band_eV": 0.68}, {"charges": "-1/-2", "above_valence_band_eV": 1.46, "below_conduction_band_eV": 0.43}], "formation_energy_with_fermi_level_at_valence_band_top_eV": {"+4": 1.47, "+3": 1.52, "+2": 2.3, "+1": 3.6, "0": 5.16, "-1": 5.93, "-2": 7.39}, "formation_energy_with_fermi_level_in_mid_gap_eV": 4.19, "growth_for_these_energies": {"favours_the_defect": "most", "chemical_potentials_from_elements_at_0_K_eV": {"C": -0.15, "O": -2.54}, "in_equilibrium_with": ["elemental Pb", "solid Pb₂O(CO₃) from the Materials Project"]}, "unpaired_electrons": {"+4": 0, "+3": 1, "+2": null, "-1": 1, "-2": 0}, "capture_of_a_carrier": {"charge_before": 3, "captures": "electron", "zero_phonon_line_eV": 1.11, "relaxation_energy_eV": 0.38, "mean_phonon_energy_meV": 67, "huang_rhys_factor": null, "classical_barrier_to_nonradiative_capture_eV": 0.35, "emission_peak_if_radiative_eV": 0.73, "emission_width_at_300_K_eV": 0.41}}, "ground_state": {"method": "r²SCAN+rVV10", "program": "our DFT code", "energy_above_hull_meV_per_atom": 0, "magnetic_order": "none"}, "notes_on_the_results": {"notes": ["Aligned by the mean electrostatic potential, HSE06's valence-band top lies 0.26 eV below r²SCAN+rVV10's, and its conduction-band bottom 0.13 eV above r²SCAN+rVV10's, whose gap is 1.50 eV with the supercell's settings. These values leave out spin–orbit coupling, which narrows the ground state's gap by 0.05 eV. Unless it is said below, a deep level stays put while those edges move, so its depth changes by that edge's shift.", "The formation energies and levels are from single points in our DFT code with r²SCAN+rVV10, at the same k-point, on the structures that VASP relaxed: the perfect cell's and the defect's at charges of +4, +3, +2, +1, 0, −1 and −2. The elements' energies are our DFT code's too, as the chemical potentials are. The structures, the spins, the orbitals that decide which states count, the changes in the larger supercell and the relaxation that follows a capture are VASP's. So are r²SCAN's own gap and band edges above.", "With r²SCAN+rVV10, VASP also relaxed the states that are stable or nearly so in a larger supercell, of 100 atoms whose images lie 12.9 Å apart, and corrected them likewise. That changed their energies by −0.37 eV at +4, −0.19 eV at +3, −0.06 eV at +2, +0.03 eV at +1, 0.00 eV at 0, +0.01 eV at −1 and −0.04 eV at −2. The results include those changes, while the structures, the relaxation that follows a capture and any other state's energy are the first cell's. Counting from the valence-band top, the first cell alone gave (+3/+2) at 0.65 eV; (+2/−1) at 1.19 eV; (−1/−2) at 1.52 eV. A still larger cell might move (+4/+3) and (+3/+2) by up to as much again, either way.", "The level (+2/−1) takes more than one electron at once (negative U), and there the charge +1 lies 0.09 eV higher and 0 lies 0.44 eV higher.", "At a charge of −2, it has 4 Pb at 2.26 Å and 4 O at 2.95 to 3.00 Å, where O had 4 Pb at 2.32 Å and 4 O at 2.81 Å. At a charge of −1, with one unpaired electron and 46% of the atoms' spin on one C, it has 4 Pb at 2.30 Å and 4 O at 2.96 to 3.00 Å, where O had 4 Pb at 2.32 Å and 4 O at 2.81 Å. At a charge of +2, it has 2 O at 1.24 to 2.64 Å and 1 Pb at 2.32 Å, where O had 4 Pb at 2.32 Å and 4 O at 2.81 Å (of which 3 Pb are now 2.69 to 3.07 Å away and 2 O are now 3.13 to 3.45 Å away), and lies 0.7 Å off the site, and one O atom has moved 1.2 Å towards the defect's site. At a charge of +3, with one unpaired electron and 66% of the atoms' spin on one C, one O and one Pb, it has 2 O at 1.21 to 2.66 Å and 1 Pb at 2.39 Å, where O had 4 Pb at 2.32 Å and 4 O at 2.81 Å (of which 3 Pb are now 2.83 to 3.07 Å away and 2 O are now 3.02 to 3.40 Å away), and lies 0.8 Å off the site, and one O atom has moved 1.3 Å towards the defect's site. At a charge of +4, it has 2 O at 1.17 to 2.98 Å, where O had 4 Pb at 2.32 Å and 4 O at 2.81 Å (of which 4 Pb are now 2.59 to 3.81 Å away and 2 O are now 3.25 to 3.96 Å away), and lies 1.5 Å off the site, and one Pb atom has moved 0.9 Å away from the defect's site.", "At a charge of +3 the defect can capture an electron from the conduction-band bottom, which frees 1.11 eV. The atoms then move, by 4.5 amu^½ Å in mass-weighted distance, and give 0.38 eV to phonons, so the emission peaks at 0.73 eV. Of that relaxation, 0.17 eV is the correction for the cell's size, mostly for the ions' polarisation beyond it. The motion and its forces are only those within the cell. By the forces that set off that motion, the phonons' mean energy is 67 meV, and so the Huang–Rhys factor is 5.7. That makes the band 0.38 eV wide at half its height in the cold, and 0.41 eV at 300 K. The two states' parabolas cross 0.35 eV up, which is the classical barrier to capture without light. Any error in HSE06's gap passes into these energies. Stiff modes rule the phonons' mean energy, and far softer ones the atoms' motion, so that Huang–Rhys factor can't be trusted. In our tests in GaN, this method's emission peaks were 0.15 to 0.9 eV too low.", "The spin isn't settled, since in the first supercell, with two unpaired electrons the charge of +2 lies only about 0.14 eV higher than with none. That near the valence-band top, and at so high a charge, (+4/+3) may not lie in the gap at all, given the error of the correction for the cell's size. Not every starting structure settled in the search for a distortion that traps an electron at a charge of +2, so a lower state at a charge of +1 may have been missed.", "These further numbers aren't settled. At a charge of +1 the search for a trapped electron found one that is bound by 0.83 eV, but its level reached the gap's other edge, where this method can't follow it. The distortion that traps the electron costs 0.54 eV, so that its light would peak at 0.52 eV.", "The size correction reaches 1.8 eV in the first supercell, so the energy at a charge of +4 is less sure. The level (+4/+3) lies inside r²SCAN's own valence band, and would leave the gap if it moved with that edge to HSE06's. No charge more positive than +4 was calculated, though it may reach one, so a level may be missing, and the formation energy too high. Each charge's spin was chosen at a k-point that splits degenerate levels, and in PBEsol unless another came close there, so a higher one may be the true one. Only the nearest neighbours are listed, so longer bonds may be left out."]}, "run_times": {"this_property": ["Our DFT code, r²SCAN single point, 2 runs (4 atoms): 4 s (108 k-points) and 4 s (490 k-points) on 4 vCPUs (Intel Xeon).", "Our DFT code, r²SCAN single point with band energies, 3 runs (4 atoms): from 3 s (108 k-points, bands at 89 k-points) to 5 s (216 k-points, bands at 4 k-points) on 4 vCPUs, summing to 12 s.", "Our DFT code, HSE06 single point with band energies (4 atoms, 108 k-points, bands at 1 k-point): 11 s on 16 vCPUs (AMD EPYC).", "Our DFT code, r²SCAN DFPT Γ-point phonons, permittivity and Born charges with their ground state (4 atoms, 192 k-points, further k-points of its own for the field's response): 22 s on 4 vCPUs (AMD EPYC).", "pydefect, finite-size charge corrections, 46 runs: 2 to 4 s each on 4 vCPUs, summing to 2.1 min.", "Our DFT code, r²SCAN+rVV10 single point, 8 runs (48 atoms, 1 k-point): from 16 s (charged cell) to 35 s (spin-polarised) on 4 vCPUs (Intel Xeon), summing to 3.5 min.", "Our DFT code, r²SCAN+rVV10 single point with band energies (4 atoms, 216 k-points, bands at 4 k-points): 5 s on 4 vCPUs (Intel Xeon).", "Its runs, timed or not, include those on the perfect crystal, and any on an element, but not those behind its hull of competing phases."]}}